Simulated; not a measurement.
{"formula": "CsSn4O8", "space_group": "I4/m", "property": "optical response and colour of a metal", "method": {"name": "r²SCAN", "program": "dft", "known_error": "In our tests on 21 metals, its reflectance near 633 nm missed the measured one by 4 percentage points in the median, but by 19 to 28 in copper, TiN and AuAl₂, and in an earlier test by 38 in VN."}, "notes": ["The spectrum is that of independent particles, without local fields or spin–orbit coupling. The free electrons' damping isn't calculated, but taken as 0.1 eV. The transitions between bands are smeared by 0.1 eV, and their lifetimes, which would smooth peaks and dips, are left out.", "A reflectance is a flat surface's at normal incidence, and the colour is that of its mirror reflection in daylight. They and ε are means over polarisations. The film is free-standing and has that mean ε, and the sunlight is AM1.5G. The sphere is far smaller than the wavelength, and a value for a range is a mean over photon energy. The dip is the lowest clear local minimum from 390 to 750 nm, and its place is only rough.", "The lowest plasmon is taken as the first energy at which ε₁ rises through zero with an ε₂ under 2, or under 5 if that zero is sharp. The strongest peak of energy loss can lie far higher."], "structure": {"cell": {"a": 10.789, "c": 3.287}, "sites": [["Cs", "2a", 0, 0, 0], ["Sn", "8h", 0.1515, 0.3372, 0], ["O", "8h", 0.0407, 0.666, 0], ["O", "8h", 0.2914, 0.6567, 0]], "relaxed_in": "r²SCAN", "starting_structure": "a calculated one, made by putting other elements into a structure from the Materials Project or the Crystallography Open Database and relaxing it with the learned potential PET-OMat"}, "values": {"unscreened_plasma_energy_of_free_electrons_eV": 2.46, "least_unscreened_plasma_energy_over_polarisations_eV": 1.89, "polarisation_of_plasmon_and_onset": "along c", "lowest_plasmon_eV": 1.68, "interband_onset_eV": 5.2, "width_of_clear_window_above_plasmon_eV": 3.52, "reflectance_percent": {"450 nm": 7, "550 nm": 4, "633 nm": 2, "650 nm": 2}, "permittivity_at_633_nm": {"ε1": 1.6, "ε2": 0.24}, "dip_in_reflectance": {"wavelength_nm": 660, "reflectance_percent": 2}, "interband_ε2": {"0.5 eV": 12, "0.75 eV": 3.6, "1 eV": 1.2, "1.25 eV": 0.48, "1.5 eV": 0.21, "2 eV": 0.14, "3 eV": 0.12, "5 eV": 1.0}, "colour_CIELAB": {"L*": 23, "a*": -5, "b*": -14, "C*": 15}, "sunlight_absorbed_by_an_opaque_piece_percent": 70, "daylight_through_a_10_nm_film_percent": 98, "width_of_hyperbolic_range_eV": 0.11, "absorption_of_a_small_sphere_in_water_um2_per_um3": {"400 to 700 nm": 1.3, "700 to 1350 nm": 26}, "mean_interband_ε2_from_800_to_2500_nm": 2.7}, "ground_state": {"method": "r²SCAN", "program": "dft", "energy_above_hull_meV_per_atom": 40, "magnetic_order": "none"}, "notes_on_the_results": {"notes": ["The free electrons' plasma energy is 2.46 eV (1.9 across c and 3.3 along c). The plasmon is given for light polarised along c, where the crystal conducts best. With the transitions between bands, the lowest plasmon lies at 1.68 eV, where that polarisation's ε₁ rises through zero and ε₂, with the free electrons' part, is 0.24. By axis, the lowest plasmons are: 1.43 eV across c and 1.68 eV along c.", "Up to 8 eV, the mean ε₂ of the transitions between bands has a local peak of 0.32 at 3.6 eV. For light polarised along c, the ε₂ of the transitions between bands first reaches 1 at 5.20 eV. It stays under 1 from the plasmon up to 5.20 eV, which is a clear window of 3.52 eV.", "At 633 nm, depending on the polarisation, it reflects 2% across c and 0% along c, a contrast of 2 points.", "Between 0.5 and 5 eV, a small sphere of it in water absorbs with its most prominent peak at 1.22 eV, where its cross-section for each volume is 86 μm² per μm³ and ε is −3.5 + 0.63i for the polarisation that absorbs most. The sphere's plasmon needs ε₁ near −3.5 and a small ε₂.", "From 1.51 eV to 1.62 eV the crystal is hyperbolic: ε₁ is negative for one polarisation and positive for another, and in both larger in size than ε₂. The loss matters least at 1.57 eV, where ε is 0.75 + 0.36i across c and −0.56 + 0.29i along c. Its lower end is set by the positive ε₁, and just beyond it ε is 0.40 + 0.42i across c. Its upper end is set by the negative ε₁, and just beyond it ε is −0.23 + 0.26i along c.", "The remaining notes are on the crystal's structure and ground state.", "The ground state's Fermi level lies about 2.3 eV above a gap of about 2.1 eV, with 1 electron between them for every 13 atoms."]}, "run_times": {"this_property": ["r²SCAN single point with independent-particle optics (13 atoms, 324 k-points, 162-point k-mesh for the optics, 117 bands, k·p interpolation between the k-points): 66 s on 4 vCPUs (Intel Xeon)."]}}